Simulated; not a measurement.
{"formula": "SrLa3Ti4O12", "space_group": "P1", "property": "altermagnetism and spin splitting", "method": {"name": "r²SCAN+U (U = 1.4 eV on Ti)", "program": "dft", "known_error": "Its classing of a given order agreed with a second analysis for all 137 antiferromagnets in our tests, so it is as sure as the calculated order and structure."}, "notes": ["These values belong to the calculated collinear order, which may well not be the real one, and another order would have others.", "The remaining notes are on the crystal's structure and ground state.", "r²SCAN+U can choose the wrong magnetic order, or give one to a crystal that really has none.", "A U can give moments to a compound with one d electron that really has none, as it does the metal SrVO₃, and VO₂, whose ions really pair.", "With a U, an order of the d orbitals can distort a crystal far more than it really does."], "caution": "The crystal's structure or ground state is in some doubt; see the notes after the results.", "values": {"is_altermagnet": false, "largest_spin_moment_within_a_sphere_μB": 0.65, "best_other_order_less_best_altermagnet_meV_per_magnetic_atom": -85}, "structure": {"cell": {"a": 5.608, "b": 5.622, "c": 7.898, "alpha": 90.18, "beta": 90.48, "gamma": 90.02}, "sites": [["Sr", "1a", 0, 0, 0], ["La", "1a", 0.4329, 0.5018, 0.5006], ["La", "1a", 0.5039, 0.5147, 0.0009], ["La", "1a", 0.9306, 0.0129, 0.4998], ["Ti", "1a", 0.4671, 0.0056, 0.2491], ["Ti", "1a", 0.4674, 0.006, 0.7519], ["Ti", "1a", 0.9681, 0.5077, 0.2485], ["Ti", "1a", 0.9684, 0.5078, 0.7529], ["O", "1a", 0.1733, 0.2248, 0.2917], ["O", "1a", 0.1812, 0.2342, 0.704], ["O", "1a", 0.2519, 0.7126, 0.7866], ["O", "1a", 0.2677, 0.7164, 0.216], ["O", "1a", 0.4649, 0.0842, 0.9939], ["O", "1a", 0.4749, 0.9333, 0.5054], ["O", "1a", 0.674, 0.2901, 0.2894], ["O", "1a", 0.6921, 0.2926, 0.7051], ["O", "1a", 0.751, 0.7743, 0.7833], ["O", "1a", 0.7588, 0.784, 0.2187], ["O", "1a", 0.9558, 0.4417, 0.9918], ["O", "1a", 0.9833, 0.5854, 0.5059]], "relaxed_in": "r²SCAN+U (U = 1.4 eV on Ti)", "starting_structure": "a guess, made by putting other elements into another crystal's structure, and relaxing or resizing it with learned potentials"}, "ground_state": {"method": "r²SCAN+U", "program": "dft", "energy_above_hull_meV_per_atom": 0, "magnetic_order": "antiferromagnetic", "kind_of_order_is_decided_in_this_method": false}, "notes_on_the_results": {"notes": ["In the calculated order, spins are parallel out to 3.93 Å, and opposed in half of the Ti1–Ti3 pairs at 3.97 Å and in none of the Ti1–Ti2 pairs at 3.97 Å. An element's sites are numbered as they come in the structure. The real crystal's pattern can be another.", "It isn't an altermagnet, since a translation takes one spin's atoms to the other's, which makes the two spins' bands the same at every k-point. Of the orders that were searched, the best altermagnet lies 85 meV per magnetic atom higher. That compares the best order of each sort on the structure and k-points of the search's rougher runs, and so leaves out what each gains by relaxing.", "The remaining notes are on the crystal's structure and ground state.", "The crystal's relaxation began in space group P2 with 20 atoms in the primitive cell, and didn't keep that symmetry.", "Against the structure on which the magnetic orders were first compared, the lowest one's relaxation shifts atoms by up to 0.29 Å."]}}